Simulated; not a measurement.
{"formula": "Rh4IrGa5", "space_group": "P4/mmm", "property": "plasma frequency and Fermi velocity", "method": {"name": "r²SCAN", "program": "The DFT code and BoltzTraP2 26.3.1", "known_error": "In our tests on 28 metals, its plasma frequencies missed the measured ones by 13% in the median and were mostly too high, most of all in the magnets Fe and FeSn, at 1.7 and 2.6 times the measured."}, "notes": ["BoltzTraP2 interpolated the bands from 6262 irreducible k-points. The sums over the Fermi surface are at 300 K, without spin–orbit coupling. The plasma frequency is Drude's, unscreened. All electrons are taken to have one mean free path λ, which isn't calculated. Correlations that make electrons heavier are left out."], "values": {"plasma_frequency_eV": 4.75, "rms_fermi_velocity_1e5_m_per_s": 6.22, "resistivity_times_mean_free_path_1e-16_ohm_m2": 16.2, "lowest_plasma_frequency_eV": 4.47, "highest_plasma_frequency_eV": 4.89, "resistivity_times_mean_free_path_along_best_axis_1e-16_ohm_m2": 15.1, "resistivity_times_mean_free_path_along_worst_axis_1e-16_ohm_m2": 19.0}, "structure": {"cell": {"a": 3.007, "c": 15.04}, "sites": [["Rh", "2g", 0, 0, 0.2009], ["Rh", "2g", 0, 0, 0.4003], ["Ir", "1a", 0, 0, 0], ["Ga", "1d", 0.5, 0.5, 0.5], ["Ga", "2h", 0.5, 0.5, 0.102], ["Ga", "2h", 0.5, 0.5, 0.3008]], "relaxed_in": "r²SCAN", "starting_structure": "a calculated one from the Alexandria database"}, "ground_state": {"method": "r²SCAN", "program": "dft", "energy_above_hull_meV_per_atom": 1, "magnetic_order": "none"}, "notes_on_the_results": {"notes": ["The plasma frequency is 4.89 eV in the ab plane and 4.47 along c, with a root mean square of 4.75. On their own k-mesh, these sums have 0.30 states per eV and atom at the Fermi level.", "The resistivity times λ is 15.1 × 10⁻¹⁶ Ω m² in the ab plane and 19.0 along c, with a harmonic mean of 16.2."]}, "run_times": {"this_property": ["r²SCAN single point with band energies (10 atoms, 324 k-points, bands at 70 k-points): 19 s on 4 vCPUs (AMD EPYC).", "r²SCAN single point with band energies, 15 runs (10 atoms, 324 k-points): from 10 s (bands at 156 k-points) to 28 s (bands at 1,253 k-points) on 16 vCPUs (AMD EPYC), summing to 4.4 min.", "BoltzTraP2, band interpolation and Boltzmann transport, 5 runs (10 atoms, 9 bands): from 9 s (70 irreducible k-points) to 45 s (2,480 irreducible k-points) on 4 vCPUs (AMD EPYC), summing to 85 s.", "BoltzTraP2, band interpolation and Boltzmann transport (10 atoms, 9 bands, 6,262 irreducible k-points): 2.5 min on 32 vCPUs (AMD EPYC).", "Together these used 2.6 vCPU-hours."]}}